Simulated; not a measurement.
{"formula": "GeTe", "space_group": "R3m", "property": "point defect", "of": {"defect": "Na on Ge's site"}, "method": {"name": "DD-RSH-CAM supercell at one k-point, with the atoms relaxed from where r²SCAN+rVV10 left them after a search in PBEsol, and corrected for its size, with r²SCAN+rVV10's changes of energy in a larger supercell of 100 atoms", "program": "VASP 6.6.1, with our DFT code for the band gap and the permittivities, and pydefect 0.10.1 for the correction", "known_error": "Four deep acceptors' levels were 0.4 to 1.2 eV deeper than measured; those tests had no larger supercell and no relaxation in the hybrid. This method failed a later check on impurities in Ge, which was that check's only host with a gap under 1 eV. It missed 3 of 7 measured levels, and we allowed at most a fifth. With each missed one put at a band edge, it was off by 30% of the gap on average, and a guess of mid-gap by 38%. That leaves out 23 more, which it hadn't settled or hadn't been run for."}, "notes": ["Charges from +1 to −1 were calculated, in a supercell of 50 atoms whose images lie 10.8 Å apart. There, at one mean-value k-point, away from Γ, VASP relaxed 17 defect structures with PBEsol, and then, with r²SCAN+rVV10, the best at each charge that the defect held. A relaxation stops, often at its first step in the second functional, once it is predicted to gain under 4 meV more in the first or 8 meV in the second, and that gain is counted. One that runs out of steps may have up to 50 meV left. The size correction (after Kumagai and Oba) uses a static permittivity of 39 to 104 by axis.", "Only the nearest neighbours are listed, so longer bonds may be left out.", "A shallow level's depth isn't the hybrid's own, since the model takes its mass and permittivity from the study in r²SCAN.", "The remaining notes are on the crystal's structure and ground state.", "A real form can lie above another if it is made at high pressure or temperature. DFT can also misrank two forms, as r²SCAN puts rutile above anatase, and hcp Co above bcc.", "Without spin–orbit coupling, a narrow gap in r²SCAN+rVV10 of a compound of Sb, Te, Hg or Tl can be too wide as well as too narrow."], "caution": "Some of these results are doubtful; see the notes after them.", "values": {"host_band_gap_eV": 0.56, "stable_charges": [0, -1], "transition_levels": [{"charges": "0/-1", "above_valence_band_eV": 0.0, "below_conduction_band_eV": 0.56, "kind": "shallow acceptor"}]}, "structure": {"cell": {"a": 4.172, "c": 10.81}, "sites": [["Ge", "3a", 0, 0, 0], ["Te", "3a", 0, 0, 0.4677]], "relaxed_in": "r²SCAN+rVV10", "starting_structure": "a calculated one from the Materials Project"}, "ground_state": {"method": "r²SCAN+rVV10", "program": "our DFT code", "energy_above_hull_meV_per_atom": 24, "magnetic_order": "none"}, "notes_on_the_results": {"notes": ["VASP then relaxed the perfect cell and two of the defect's structures in DD-RSH-CAM, on the same lattice but without dispersion forces. The perfect cell's atoms moved by up to 0.01 Å, which gained 0.01 eV, and the defect's structures were given the same moves beforehand. The valence-band top is the perfect cell's highest level, moved by r²SCAN's step from its k-point to the true top, and the gap of 0.6 eV is DD-RSH-CAM's by our DFT code. These values leave out spin–orbit coupling, which narrows the ground state's gap by 0.08 eV. DD-RSH-CAM's share of exact exchange falls from 100% at short range to 3% at long range, which is the inverse of the crystal's electronic permittivity, and is half way between at 0.4 Å.", "With r²SCAN+rVV10, VASP also relaxed the states that are stable or nearly so in a larger supercell, of 100 atoms whose images lie 14.0 Å apart, and corrected them likewise. That changed their energies by −0.08 eV at −1. DD-RSH-CAM wasn't run in that cell, and its energies at those charges are given the same changes.", "As the Fermi level rises through the gap, the defect's charge goes from 0 to −1. (0/−1) is shallow: no deeper state of its hole was found, and a hydrogen-like model with a calculated band mass of 0.18 free-electron masses binds it by under 0.01 eV. No positive state was found to be stable in the gap.", "Counting from the valence-band top, the study from r²SCAN+rVV10's energies, in HSE06's gap of 0.7 eV, has (0/−1) shallow, under 0.01 eV from the valence-band top by a hydrogen-like model.", "At a charge of −1, it has 6 Te at 3.06 to 3.18 Å, where Ge had 6 Te at 2.81 to 3.24 Å.", "In DD-RSH-CAM some of the charge is in a band at a charge of 0, so that state is left out.", "The defect's own relaxation in DD-RSH-CAM gained 0.01 eV at −1.", "These further numbers aren't settled. A state at a charge of 0 isn't counted, since some of the charge is in a band. If it is counted, then by DD-RSH-CAM's own states, at 0 and −1, (0/−1) lies 0.36 eV inside the valence band. The energy of so spread a hole depends on the cell. At its one k-point, the perfect crystal's highest filled level lies 0.41 eV below the valence-band top, and the hole gains up to 0.05 eV by exchange with itself.", "The functionals r²SCAN+rVV10, HSE06 and DD-RSH-CAM agree that this defect can turn negative (an acceptor level), and that it is stable at a charge of 0 and −1. A level counts here however deep it is, and needn't dope the crystal. The one level that can be compared is (0/−1): r²SCAN+rVV10, HSE06 and DD-RSH-CAM make it shallow by the same hydrogen-like model, and differ by under 1% of the gap. These results aren't independent: each hybrid starts from r²SCAN+rVV10's structures and spins and tries no other charge, and r²SCAN+rVV10 takes HSE06's band edges.", "Across a series of dopants on Ge's site in this crystal, r²SCAN+rVV10 and HSE06 agree on the trend of the levels that both give as values. Among 13 dopants, 33 pairs of those levels have the same charges and lie at least 5% of the gap apart in some functional, and both put 33 of these pairs in the same order. That leaves out any level that one of them doesn't settle, on which they may agree less. On whether a dopant can turn positive, negative, both or neither anywhere in the gap, they agree for 17 of the 21 whose stable charges both give. DD-RSH-CAM has too few of those levels to be compared.", "The remaining notes are on the crystal's structure and ground state.", "The crystal lies 24 meV per atom above another structure of this formula, one from Alexandria in space group R-3m, whose strongest bonds, judged by their lengths, form layers."]}, "run_times": {"this_property": ["Our DFT code, r²SCAN DFPT permittivity and Born charges with their ground state (2 atoms, 9×9×9 k-mesh, 18×18×18 k-mesh for the density and further k-points of its own for the field's response): 2.1 min on 4 vCPUs (Intel Xeon 6975P-C).", "Our DFT code, RPA@r²SCAN dielectric matrix at one q-point with its ground state (2 atoms, 2×2×2 k-mesh, 488 empty bands, 150 eV screening cutoff): 3 s on 4 vCPUs (AMD EPYC).", "Our DFT code, DD-RSH-CAM single point (2 atoms, 7×7×7 k-mesh): 14 s on 16 vCPUs (AMD EPYC).", "Our DFT code, DD-RSH-CAM's screened stand-in single point with band energies (2 atoms, 7×7×7 k-mesh, bands at 8 k-points): 44 s on 16 vCPUs (AMD EPYC).", "Our DFT code, r²SCAN single point, 2 runs (2 atoms): 4 s (9×9×9 k-mesh) and 7 s (196 k-points) on 4 vCPUs (Intel Xeon).", "Our DFT code, r²SCAN single point with band energies, 4 runs (2 atoms): from 4 s (432 k-points, bands at 45 k-points) to 12 s (432 k-points, bands at 249 k-points) on 4 vCPUs, summing to 24 s.", "Our DFT code, HSE06 single point with band energies (2 atoms, 7×7×7 k-mesh, bands at 8 k-points): 24 s on 16 vCPUs (AMD EPYC).", "Our DFT code, r²SCAN DFPT Γ-point phonons, permittivity and Born charges with their ground state (2 atoms, 9×9×9 k-mesh, 18×18×18 k-mesh for the density and further k-points of its own for the field's response): 2.0 min on 4 vCPUs (AMD EPYC).", "pydefect, finite-size charge corrections, 18 runs: 2 s each on 4 vCPUs (Intel Xeon), summing to 36 s.", "Its runs, timed or not, include those on the perfect crystal, and the semilocal search for the defect's structures."]}}